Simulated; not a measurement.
{"formula": "EuYTl2", "space_group": "P4/mmm", "property": "orbital make-up of the electronic states", "method": {"name": "r²SCAN, with Löwdin's projections of the states", "program": "our DFT code", "known_error": "In our tests on 61 crystals, our DFT code and VASP agreed within 0.05 eV on a centre and 1 point on a share nine times in ten, but another choice of orbitals often changes a share by 10 to 60% of itself, and typically moves a centre by 0.1 eV, or by 0.3 for an early metal's d and 0.7 for a metal's p."}, "notes": ["Our DFT code projects the states on free atoms' orbitals, made orthogonal by Löwdin's method, and our own script averages over energy, so counts and shares are approximate.", "A shell's centre is the mean energy of the middle 80% of its filled states, over all its element's atoms, and its marks are the means around their 10% and 90% points. Its count includes its share of the bonds, so a formally empty shell has one too.", "Energies are from the Fermi level, and states are counted down to −12 eV, or −17 for Eu 5d, Y 4d, Tl 6s and Tl 6p. A shell may have gaps between its marks, so its centre is a mean and needn't be a level. Weight in a distant band can pull a mark far out, and the centre too.", "Densities of states are of both spins, and are converged to about 5%, except beside narrow peaks and in dips. Those at the Fermi level are averaged over about 0.1 eV, so beside a steep edge they take in its tail.", "The rest of the states lies in shells that aren't named, such as most elements' outer s, or in no orbital, as between the atoms. Most metals' empty p shells aren't projected on, so their neighbours' counts and shares take in part of that weight.", "The d shells of Eu and Y are wide enough to take in part of the neighbours' states, so their weight in the filled states and at the Fermi level can be too high.", "These states are calculated without spin–orbit coupling, which would split Eu 4f and Tl 6p.", "The remaining notes are on the crystal's structure and ground state.", "r²SCAN puts Eu's filled 4f levels too high, which narrows the gap of a compound of divalent Eu or closes it, and its volume can be 5% too small.", "r²SCAN can choose the wrong magnetic order in a metal."], "caution": "The crystal's structure or ground state is in some doubt; see the notes after the results.", "structure": {"cell": {"a": 3.87, "c": 7.733}, "sites": [["Eu", "1a", 0, 0, 0], ["Y", "1b", 0, 0, 0.5], ["Tl", "2h", 0.5, 0.5, 0.2671]], "relaxed_in": "r²SCAN", "starting_structure": "a calculated one from the Alexandria database"}, "values": {"filled_shells": {"Eu 5d": {"electrons_per_atom": 1.5, "centre_eV": -2.7, "lower_mark_eV": -7.5, "upper_mark_eV": -0.3}, "Eu 4f": {"electrons_per_atom": 6.9, "centre_eV": -0.49, "lower_mark_eV": -0.6, "upper_mark_eV": -0.4}, "Y 4d": {"electrons_per_atom": 1.9, "centre_eV": -2.09, "lower_mark_eV": -7.1, "upper_mark_eV": -0.3}, "Tl 6s": {"electrons_per_atom": 1.3, "centre_eV": -6.86, "lower_mark_eV": -8.0, "upper_mark_eV": -4.4}, "Tl 6p": {"electrons_per_atom": 2.1, "centre_eV": -1.75, "lower_mark_eV": -4.9, "upper_mark_eV": -0.5}}, "states_at_the_fermi_level_per_eV_per_atom": 0.62, "mean_states_per_eV_per_atom_in_ranges_from_the_fermi_level": {"−1.5 to 0 eV": 1.7, "−0.3 to 0 eV": 0.68, "0 to 0.3 eV": 0.68, "0 to 1.5 eV": 0.92}, "shares_at_the_fermi_level_percent": {"Tl 6p": 31, "Y 4d": 30, "Eu 5d": 23, "Eu 4f": 10, "Tl 6s": 4, "the rest": 4}, "states_at_the_fermi_level_per_eV_per_atom_of_its_element": {"Eu 5d": 0.56, "Eu 4f": 0.24, "Y 4d": 0.74, "Tl 6s": 0.045, "Tl 6p": 0.38}}, "ground_state": {"method": "r²SCAN", "program": "our DFT code", "energy_above_hull_meV_per_atom": 5, "magnetic_order": "ferromagnetic", "kind_of_order_is_decided_in_this_method": false}, "notes_on_the_results": {"notes": ["Within 1.5 eV of the Fermi level the density of states, per eV and atom and averaged over about 0.1 eV, is highest (7.44) at −0.50 eV. It stays above half of that from −0.58 to −0.38 eV. Within 1.5 eV of the Fermi level it is lowest (0.55) at +0.60 eV.", "The remaining notes are on the crystal's structure and ground state.", "Learned potentials relaxed some other structures of this formula and put them higher, and DFT didn't calculate them, so one may still be lower.", "The magnetic order is undecided, since the lowest states are too close to rank with confidence."]}, "run_times": {"this_property": ["Our DFT code, r²SCAN single point with density of states, 2 runs (4 atoms, 2,601-point k-mesh for the density of states, spin-polarised): 21 s (405 k-points) and 25 s (1,372 k-points) on 16 vCPUs (Intel Xeon)."]}}